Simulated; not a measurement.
{"formula": "RuB2", "space_group": "P6_3/mmc", "property": "orbital make-up of the electronic states", "method": {"name": "r²SCAN, with Löwdin's projections of the states", "program": "our DFT code", "known_error": "In our tests on 61 crystals, our DFT code and VASP agreed within 0.05 eV on a centre and 1 point on a share nine times in ten, but another choice of orbitals often changes a share by 10 to 60% of itself, and typically moves a centre by 0.1 eV, or by 0.3 for an early metal's d and 0.7 for a metal's p."}, "notes": ["Our DFT code projects the states on free atoms' orbitals, made orthogonal by Löwdin's method, and our own script averages over energy, so counts and shares are approximate.", "A shell's centre is the mean energy of the middle 80% of its filled states, over all its element's atoms, and its marks are the means around their 10% and 90% points. Its count includes its share of the bonds, so a formally empty shell has one too.", "Energies are from the Fermi level, and states are counted down to −12 eV, or −17 for B 2p. A shell may have gaps between its marks, so its centre is a mean and needn't be a level. Weight in a distant band can pull a mark far out, and the centre too.", "Densities of states are of both spins, and are converged to about 5%, except beside narrow peaks and in dips. Those at the Fermi level are averaged over about 0.1 eV, so beside a steep edge they take in its tail.", "The rest of the states lies in shells that aren't named, such as most elements' outer s, or in no orbital, as between the atoms. Most metals' empty p shells aren't projected on, so their neighbours' counts and shares take in part of that weight."], "structure": {"cell": {"a": 2.913, "c": 7.24}, "sites": [["Ru", "2c", "1/3", "2/3", 0.25], ["B", "4f", "1/3", "2/3", 0.5528]], "relaxed_in": "r²SCAN", "starting_structure": "a calculated one from the Alexandria database"}, "values": {"filled_shells": {"Ru 4d": {"electrons_per_atom": 7.0, "centre_eV": -4.52, "lower_mark_eV": -7.8, "upper_mark_eV": -1.6}, "B 2p": {"electrons_per_atom": 2.4, "centre_eV": -5.89, "lower_mark_eV": -10.8, "upper_mark_eV": -2.6}}, "states_at_the_fermi_level_per_eV_per_atom": 0.35, "mean_states_per_eV_per_atom_in_ranges_from_the_fermi_level": {"−1.5 to 0 eV": 0.18, "−0.3 to 0 eV": 0.22, "0 to 0.3 eV": 0.44, "0 to 1.5 eV": 0.42}, "shares_at_the_fermi_level_percent": {"Ru 4d": 71, "B 2p": 23, "the rest": 6}, "states_at_the_fermi_level_per_eV_per_atom_of_its_element": {"Ru 4d": 0.73, "B 2p": 0.12}}, "ground_state": {"method": "r²SCAN", "program": "our DFT code", "energy_above_hull_meV_per_atom": 16, "magnetic_order": "none"}, "notes_on_the_results": {"notes": ["Within 1.5 eV of the Fermi level the density of states, per eV and atom and averaged over about 0.1 eV, is highest (0.59) at +0.40 eV. It stays above half of that from −0.03 to +1.13 eV. Within 1.5 eV of the Fermi level it is lowest (0.14) at −0.75 eV.", "The remaining notes are on the crystal's structure and ground state.", "The crystal lies 16 meV per atom above another structure of this formula, a measured one (COD 1510818) in space group Pmmn."]}, "run_times": {"this_property": ["Our DFT code, r²SCAN single point with density of states (6 atoms, 980 k-points, 6,084-point k-mesh for the density of states): 10 s on 4 vCPUs (AMD EPYC)."]}}